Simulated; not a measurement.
{"formula": "SrCu3O4", "space_group": "Pm-3n", "property": "electric field gradients and quadrupole couplings", "method": {"name": "r²SCAN+U (U = 3 eV on Cu)", "program": "dft", "known_error": "In our tests on 74 crystals, none a known magnet or with a U, 83 quadrupole couplings lay typically 10% from the measured ones, but small ones can be far off, and in four salts with nearly degenerate d orbitals Fe's Mössbauer splittings were mostly 1.6 to 3 times too large."}, "notes": ["The gradients are for atoms at rest. Vzz is the tensor's principal value of largest size. A coupling is the size of eQVzz/h, for the isotope's tabulated quadrupole moment Q (Stone, IAEA, INDC(NDS)-0833, 2021).", "The remaining notes are on the crystal's structure and ground state.", "In our tests on ten oxides and oxychlorides of divalent Cu, the gap in r²SCAN with a U missed measured ones by 0.4 eV on average, and was from 1.0 too narrow to 0.4 too wide.", "r²SCAN+U can choose the wrong magnetic order, or give one to a crystal that really has none."], "caution": "The crystal's structure or ground state is in some doubt; see the notes after the results.", "values": {"sites": {"Sr": {"Vzz_1e21_V_per_m2": 0.159, "asymmetry": 0.38, "isotope": "87Sr", "quadrupole_coupling_size_MHz": 1.17, "highest_NQR_line_MHz": 0.193}, "Cu": {"Vzz_1e21_V_per_m2": -4.56, "asymmetry": 0.07, "isotope": "63Cu", "quadrupole_coupling_size_MHz": 24.2, "highest_NQR_line_MHz": 12.1}, "O": {"Vzz_1e21_V_per_m2": -12.2, "asymmetry": 0.12, "isotope": "17O", "quadrupole_coupling_size_MHz": 7.54, "highest_NQR_line_MHz": 2.25}}}, "structure": {"cell": {"a": 5.68}, "sites": [["Sr", "2a", 0, 0, 0], ["Cu", "6c", 0.25, 0, 0.5], ["O", "8e", 0.25, 0.25, 0.25]], "relaxed_in": "r²SCAN+U (U = 3 eV on Cu)", "starting_structure": "a calculated one from the Alexandria database"}, "ground_state": {"method": "r²SCAN+U", "program": "dft", "energy_above_hull_meV_per_atom": 68, "magnetic_order": "antiferromagnetic"}, "notes_on_the_results": {"notes": ["Among the atoms of Cu, Vzz lies along 3 different directions.", "By Löwdin's projections, Cu's d orbitals hold 9.36 electrons, and dxy + dx²−y² − (dxz + dyz)/2 − dz² is −0.50, with z along the axis of Vzz. These counts move charge from anions to cations, so they compare only between sites with like neighbours, and to about 0.03 electron. A positive imbalance makes Vzz more positive, but uneven p orbitals, which aren't counted, often outweigh it.", "The gradients are those of the magnetic state, whose order, uneven filling of the orbitals or slight distortion can give a site a gradient or an asymmetry that the structure's symmetry forbids. Where it makes a site's atoms differ, the largest is given. Vzz runs from −4.56 to −4.27 at Cu. An NQR line leaves out the hyperfine field of that order, which would split it.", "The remaining notes are on the crystal's structure and ground state.", "Another structure of this formula, one built by analogy in space group Cmmm, lies 44 meV per atom below the crystal.", "In its magnetic order, a distortion shifts atoms by up to 0.02 Å, which is averaged out in the structure that is given.", "The electrons with a U may settle in several states, and this is the lowest that a search found in this cell."]}, "run_times": {"this_property": ["r²SCAN+U single point with electric field gradients (32 atoms, 128 k-points, spin-polarised): 32 s on 16 vCPUs (AMD EPYC).", "r²SCAN+U single point (32 atoms, 128 k-points, spin-polarised): 36 s on 16 vCPUs (AMD EPYC).", "Together these used 18 vCPU-minutes."]}}